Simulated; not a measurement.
{"formula": "Ca2CoTiO6", "space_group": "P2_1/c", "property": "lattice thermal conductivity", "of": {"temperature_K": 600}, "method": {"name": "the phonons' Boltzmann equation with three-phonon, four-phonon and isotope scattering but none by spins, and wave-like tunnelling between branches, on forces from r²SCAN+U", "program": "The DFT code, phono3py 4.13 and FourPhonon 1.3, with our own scripts for the force constants", "known_error": "Our test against measurement left out runs that failed such a check."}, "notes": ["The crystal is taken as perfectly ordered, and any mixing of its elements on one kind of site, as in a solid solution, would usually lower the conductivity, and greatly if their masses differ widely.", "The forces are those of the antiferromagnetic state that was calculated, at 0 K. Heat that the spins carry is left out, and so is their scattering of phonons. That scattering would lower the lattice's part, above all where the spins are disordered. In our test at 300 K, MnF₂, MnO and MnTe, and NiO and Fe₂O₃ with a U, came out at 0.7 to 1.4 times their measured conductivities, but Cr₂O₃ at 3.4 times.", "An element's sites are numbered in the order in which the structure lists them.", "Wavevectors q are in the reciprocal axes of the conventional cell.", "The remaining notes are on the crystal's structure and ground state.", "In our tests on oxides, the gap in r²SCAN with a U missed measured ones by 0.5 eV on average, and was about as often too wide as too narrow.", "r²SCAN+U can choose the wrong magnetic order, or give one to a crystal that really has none."], "caution": "Some of these results are doubtful; see the notes after them.", "values": {"conductivity_W_per_m_K": null}, "structure": {"cell": {"a": 5.293, "b": 5.324, "c": 9.16, "beta": 125.18}, "sites": [["Ca", "4e", 0.2424, 0.036, 0.7494], ["Co", "2a", 0, 0, 0], ["Ti", "2d", 0.5, 0, 0.5], ["O", "4e", 0.1721, 0.2181, 0.4645], ["O", "4e", 0.2468, 0.7096, 0.4644], ["O", "4e", 0.3132, 0.0124, 0.2449]], "relaxed_in": "r²SCAN+U (U = 2.3 eV on Co and 1.4 eV on Ti)", "starting_structure": "a calculated one from the Alexandria database"}, "ground_state": {"method": "r²SCAN+U", "program": "dft", "energy_above_hull_meV_per_atom": 53, "magnetic_order": "antiferromagnetic"}, "notes_on_the_results": {"notes": ["Those differ slightly, which adds to the error of any difference between the runs, and can by itself fail a check.", "The conductivity isn't settled, since the fitted force constants miss the cubic forces by 39.4%, where the limit is 25%. That is a failure of the fit, which in a magnet or a metal can come of the electrons changing their state as the atoms move.", "The solution itself came to 3.34 W/(m K), as a mean over directions. That and the figures below may be far off, and count as no values. The force constants were fitted to the forces in 36 randomly displaced supercells, with Born charges found by perturbation theory with PBEsol+U, on the crystal as relaxed in that, with a U of 3.32 eV on Co.", "By direction, the solution came to 3.29 W/(m K) along a, 3.16 along b and 3.35 along c, and its principal values are 3.16, 3.23 and 3.64. The lowest lies along b.", "The heat capacity is 3.66 MJ/(m³ K). In displacements as large as classical thermal motion's, the cubic forces are 21% of the harmonic ones. The strongest bonds set that figure, which says little of a loosely held atom. Over all the modes, most of which carry little heat, the phonons' widths are on average 6.1% of their frequencies. Four-phonon collisions make 11% of the scattering of those that carry the heat.", "Half of the heat is carried by phonons below 88 cm⁻¹, and nine tenths below 277, in a spectrum that reaches 779. Half is carried by free paths of over 12 nm, in modes that hold 0.41% of the heat capacity. Half is carried by phonons that are faster than 4.3 km/s, and half by those that live longer than 2.8 ps. These medians follow whichever modes still carry the heat, so more scattering can raise them.", "By frequency, in steps of 50 cm⁻¹ from zero, the shares of the heat are 18, 45, 14, 6, 6, 3, 3 and 2%, with 4% above 400. By branch, counted from the lowest at each wavevector, the first 6 carry 22, 26, 24, 2, 2 and 1%, and the other 54 together 23%.", "These are the 8 modes with the largest shares of the heat on this mesh of 405 wavevectors, each with its number of equivalent wavevectors, its frequency, speed and lifetime, and their joint share: branch 3 at q = (1/9, 0, −1/5), ×2, 70 cm⁻¹, 8.4 km/s, 6.0 ps, 3.5%; branch 3 at q = (1/9, 0, 0), ×2, 74 cm⁻¹, 8.4 km/s, 5.3 ps, 3.3%; branch 3 at q = (0, 1/9, 1/5), ×4, 96 cm⁻¹, 8.1 km/s, 3.4 ps, 3.1%; branch 3 at q = (0, 1/9, 0), ×2, 56 cm⁻¹, 7.8 km/s, 6.1 ps, 2.7%; branch 2 at q = (0, 1/9, 0), ×2, 36 cm⁻¹, 5.1 km/s, 13 ps, 2.6%; branch 1 at q = (1/9, 1/9, −1/5), ×4, 47 cm⁻¹, 4.3 km/s, 9.9 ps, 2.5%; branch 3 at q = (1/9, 1/9, 0), ×4, 93 cm⁻¹, 8.0 km/s, 2.8 ps, 2.5%; branch 3 at q = (1/9, 1/9, −1/5), ×4, 88 cm⁻¹, 7.8 km/s, 2.8 ps, 2.4%. The modes nearest Γ also stand for the longer waves that the mesh misses, so their shares, and those of the lowest frequencies, depend on the mesh.", "It would be 9% higher without four-phonon scattering, the same with one isotope of each element, and the same by relaxation times, which treat every collision as resisting the flow. Tunnelling between modes gives 36% of it, or 1.2 W/(m K), which is left out of the shares of the heat above. Our own correction for the longest sound waves, which phono3py's mesh samples poorly, gives 11% of the conductivity. In grains of 100 nm, whose walls scatter every phonon, it is 2.98 W/(m K), or 89% as much. That includes 1.2 W/(m K) of tunnelling, which was calculated again with the walls' scattering added to the modes' widths. Of the heat in those grains, tunnelling aside, half is carried below 93 cm⁻¹ and nine tenths below 311, and the lowest three branches carry 67%. With tunnelling, the conductivity within such a grain is 2.94 W/(m K) along a, 2.82 along b and 2.98 along c. Tunnelling isn't calculated again for the mean values without four-phonon scattering and with one isotope of each element, but is held at 1.2 W/(m K).", "By the fitted force constants, the lowest optical mode at Γ is 141 cm⁻¹, with 54% of its kinetic energy on Ca, 23% on O (12% on O1 and 10% on O2) and 14% on Ti; and the lowest mode of the waves that double the cell, at q = (0, 0, 1/2), is 101 cm⁻¹, with 33% of its kinetic energy on Ca, 30% on O (12% on O2), 19% on Ti and 18% on Co. A mode can be low because its atoms are heavy, so these shares needn't show which atom is held most loosely.", "At 600 K its phonons are strongly damped. Heat then also shifts their frequencies, which is left out, and can change the value by a third or more.", "A separate calculation of its harmonic spectrum, by frozen waves, found no imaginary mode at its own wavevectors."]}, "run_times": {"this_property": ["Drawing of randomly displaced supercells: 4 s on 4 vCPUs (AMD EPYC).", "r²SCAN+U single point, 37 runs (spin-polarised): from 2.6 min (120 atoms, 6 k-points) to 69 min (200 atoms, 9 k-points) on 16 vCPUs, summing to 8.0 h.", "r²SCAN+U single point (200 atoms, 2×2×2 k-mesh, spin-polarised): 27 min on 32 vCPUs (Intel Xeon).", "r²SCAN+U single point, with its SCF unconverged, 2 runs (200 atoms, 4 k-points, spin-polarised): 76 min to 2.1 h each on 16 vCPUs (Intel Xeon).", "r²SCAN+U single point, 2 runs (200 atoms, 4 k-points, spin-polarised): 2.4 to 5.7 h each on 32 vCPUs.", "PBEsol+U single point, 4 runs (40 atoms, spin-polarised): from 32 s (32 k-points) to 75 s (96 k-points) on 16 vCPUs (Intel Xeon), summing to 3.3 min.", "PBEsol+U search for the lowest filling of the orbitals (40 atoms, 9 k-points, spin-polarised, light settings): 2.5 min on 4 vCPUs (AMD EPYC).", "PBEsol+U relaxation (40 atoms, 48 k-points, spin-polarised, 7 steps): 88 s on 16 vCPUs (Intel Xeon).", "PBEsol+U single point with band energies, 2 runs (40 atoms, 96 k-points, spin-polarised): 51 s (bands at 20 k-points) and 2.1 min (bands at 115 k-points) on 16 vCPUs (Intel Xeon).", "PBEsol+U DFPT permittivity and Born charges with their ground state (40 atoms, 54 k-points, further k-points of its own for the field's response, spin-polarised): 19 min on 16 vCPUs (Intel Xeon).", "phono3py and FourPhonon, phonon Boltzmann transport with three-phonon scattering and randomly sampled four-phonon processes, after a fit of force constants to given forces (20 atoms, 405 three-phonon q-points): 6.5 min on 16 vCPUs (AMD EPYC).", "Together these used 467 vCPU-hours."]}}